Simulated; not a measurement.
{"reaction": "[La(iBu)3]2 → 2 La(iBu)3", "what": "Splitting the dimer of triisobutyllanthanum, in the gas", "ligands": {"iBu": "isobutyl"}, "about": "Each species is calculated as one uncharged molecule in vacuum, in its lowest form found, whatever its form in a real solid, liquid or vapour. Molecules are chosen to fill series, and some have never been made.", "series": ["Splitting the dimer of M(iBu)3, in the gas", "Splitting the dimer of LaZ3, in the gas"], "method": {"program": "The DFT code, in Gaussian basis sets, with all electrons and scalar relativity (X2C).", "structures": "Shapes, conformers and spins were searched with the learned potential OrbMol-v2. The lowest few of each spin were then relaxed in PBE0-D3(BJ), which also gave the harmonic vibrations. That used x2c-TZVPPall on C and H, and the energies' basis on other atoms.", "energies": "Single points on those structures, each with a search for lower electronic states, in x2c-TZVPPall (quadruple zeta from K on) with added diffuse functions, and with no counterpoise correction. Open shells are unrestricted, and so is a singlet where that lowers it. Each species has the spin that is lowest in ωB97M-V, which is the main method. ωB97M(2) is a double hybrid.", "thermal_terms": "An ideal gas at 1 bar, of rigid rotors with PBE0-D3(BJ)'s unscaled harmonic vibrations. The entropy of modes under about 100 cm⁻¹ is damped by Grimme's formula. Only one conformer counts, so entropies and free energies of floppy molecules are rough. All the methods share these terms, and the spin–orbit shift.", "charges_and_bond_orders": "Intrinsic charges and spin populations come from the DFT code's own form of intrinsic atomic orbitals, and bond orders are Wiberg–Mayer indices in similar orbitals.", "spin_orbit_coupling": "Its shift is that of self-consistent two-component PBE0, in a triple-zeta basis with spin–orbit core potentials on heavy atoms. A light degenerate radical has its first-order lowering instead, and a free F, Cl or Br atom has its hydride's shift plus that lowering (an atom's from the DFT code's built-in PBE atom)."}, "check_against_measurements": "This reaction counts as unchecked, as the check had too few cases like it. On 20 measured enthalpies of splitting dimers (halides of Li, Na, K, Al, Ga, In, Sn and Fe, and Al2Me6), ωB97M-V is off by a mean of 5 kJ/mol (3.1%), and passes the marks that were set beforehand.", "check_of_the_search": "Of 139 random reactions that were searched again, with 2.5 times the effort and other random starts, 0 of 263 species and 2 of 32 saddles came out over 4 kJ/mol lower. The largest fall in a barrier was 41 kJ/mol (13%). The reaction enthalpies moved by a mean of 0.1 kJ/mol (0.04%). That leaves out 1 whose repeat hadn't ended.", "products_less_reactants": {"enthalpy_at_298_K_kJ_per_mol": {"ωB97M-V": 180.3, "PBE0-D3(BJ)": 164.0, "r²SCAN-D4": 157.3, "ωB97M(2)": 183.3}, "agreement": "The 4 values agree on its sign. They span 26 kJ/mol, or 14% of ωB97M-V's.", "its_parts_kJ_per_mol": {"ωB97M-V electronic energy": 196.0, "spin–orbit shift": -0.4, "PBE0-D3(BJ) zero-point energy": -14.8, "heating to 298 K": -0.5}, "PBE0-D3(BJ)_entropy_at_298_K_J_per_mol_K": 204, "ωB97M-V_Gibbs_energy_at_1_bar_kJ_per_mol": {"298 K": 120, "500 K": 78, "700 K": 37}, "D3(BJ)_dispersion's_part_of_PBE0's_value_kJ_per_mol": 61.6}, "ceilings_on_the_rate": {"method": "A rough ceiling, as no path was searched: the equilibrium constant, times the rate at which the two products would rejoin if every collision of hard spheres 5 Å across did so, and at most kT/h. A barrier to rejoining, a change of spin or the need to line up makes the real rate lower, perhaps by powers of ten. It's the forward rate alone, in the high-pressure limit, so a small molecule at a reactor's pressure can be far slower, and a surface far faster. The rates aren't checked against measurements, and an error of 10 kJ/mol changes one 8-fold at 300 °C. The methods share their entropies, whose error can be tenfold too, and isn't in the spread.", "200 °C": {"log10_of_the_rate_per_s": {"ωB97M-V": 0.0, "PBE0-D3(BJ)": 1.8, "r²SCAN-D4": 2.5, "ωB97M(2)": -0.3}, "spread_across_methods_in_powers_of_ten": 2.9, "in_ωB97M-V": {"set_by": "the products' parting", "ΔH_kJ_per_mol": 179, "log10_of_the_prefactor_of_exp(−ΔH/RT)_per_s": 19.7}}, "300 °C": {"log10_of_the_rate_per_s": {"ωB97M-V": 3.4, "PBE0-D3(BJ)": 4.9, "r²SCAN-D4": 5.5, "ωB97M(2)": 3.1}, "spread_across_methods_in_powers_of_ten": 2.4, "in_ωB97M-V": {"set_by": "the products' parting", "ΔH_kJ_per_mol": 178, "log10_of_the_prefactor_of_exp(−ΔH/RT)_per_s": 19.6}}, "400 °C": {"log10_of_the_rate_per_s": {"ωB97M-V": 5.8, "PBE0-D3(BJ)": 7.1, "r²SCAN-D4": 7.6, "ωB97M(2)": 5.6}, "spread_across_methods_in_powers_of_ten": 2.0, "in_ωB97M-V": {"set_by": "the products' parting", "ΔH_kJ_per_mol": 176, "log10_of_the_prefactor_of_exp(−ΔH/RT)_per_s": 19.5}}}, "species": [{"species": "[La(iBu)3]2", "name": "triisobutyllanthanum dimer", "formula": "C24H54La2", "spin": "singlet", "starts_relaxed": {"by the learned potential": 96, "by DFT, until clearly higher": 4}, "in_PBE0-D3(BJ)": {"bonds_to_the_centre": [{"ligand": "iBu", "count": 1, "binds": "bridging", "distances_Å": {"La–C": [2.675, 2.702]}, "sum_of_those_bonds'_orders": 0.83, "ligand's_intrinsic_charge_e": -0.28}, {"ligand": "iBu", "count": 2, "distances_Å": {"La–C": 2.525}, "bond_order": 0.75, "relaxed_force_constant_N_per_m": 99, "ligand's_intrinsic_charge_e": -0.44}, {"ligand": "iBu", "count": 1, "binds": "bridging", "distances_Å": {"La–C": [2.635, 2.739]}, "sum_of_those_bonds'_orders": 0.84, "ligand's_intrinsic_charge_e": -0.26}, {"ligand": "iBu", "count": 1, "binds": "bridging", "distances_Å": {"La–C": [2.682, 2.687]}, "sum_of_those_bonds'_orders": 0.83, "ligand's_intrinsic_charge_e": -0.3}, {"ligand": "iBu", "count": 1, "binds": "bridging", "distances_Å": {"La–C": [2.685, 2.7]}, "sum_of_those_bonds'_orders": 0.82, "ligand's_intrinsic_charge_e": -0.27}], "angles_degrees": {"C–La–C": [71, 75, 76, 116, 118, 120, 124]}, "distance_between_the_centres_Å": 2.847, "bond_order_between_the_centres": 0.37, "centre's_charge_e": {"intrinsic": 1.01, "Bader": 1.82}, "dipole_moment_D": 0.59, "highest_filled_level_eV": -5.07, "orbital_gap_eV": 4.7, "zero_point_energy_kJ_per_mol": 1885.0, "entropy_at_298_K_J_per_mol_K": 998, "strongest_harmonic_infrared_bands_[cm⁻¹,km/mol]": [[3021, 280], [3032, 208], [3089, 184], [3101, 172], [3109, 146]], "atoms_Å": "La 0.000 0.000 0.000; C -3.102 -0.533 -3.518; C -2.376 -1.682 -2.826; C -3.278 -2.911 -2.787; C -1.853 -1.276 -1.448; H -3.959 -0.222 -2.915; H -3.459 -0.828 -4.506; H -2.488 0.363 -3.659; H -1.538 -1.975 -3.496; H -4.167 -2.699 -2.188; H -3.601 -3.209 -3.789; H -2.764 -3.757 -2.329; H -2.671 -0.760 -0.922; H -1.648 -2.192 -0.874; C -0.042 -2.395 -6.184; C 0.863 -1.170 -6.225; C 1.095 -0.750 -7.674; C 0.301 -0.045 -5.361; H -0.158 -2.782 -5.169; H -1.039 -2.139 -6.554; H 0.345 -3.207 -6.805; H 1.841 -1.470 -5.819; H 0.149 -0.458 -8.138; H 1.530 -1.558 -8.273; H 1.767 0.110 -7.728; H -0.707 0.212 -5.734; H 0.900 0.867 -5.528; C 3.309 0.664 -3.305; C 2.474 1.740 -2.619; C 3.276 3.033 -2.517; C 1.935 1.254 -1.276; H 2.783 -0.287 -3.456; H 4.180 0.430 -2.689; H 3.654 0.988 -4.288; H 1.634 1.992 -3.304; H 3.623 3.375 -3.496; H 2.673 3.826 -2.072; H 4.149 2.879 -1.878; H 2.761 0.773 -0.731; H 1.651 2.138 -0.682; La 0.143 -0.102 -2.841; C 3.054 -3.274 -2.616; C 1.608 -2.800 -2.531; C 0.656 -3.986 -2.611; C 1.332 -1.942 -1.294; H 3.284 -3.917 -1.762; H 3.747 -2.431 -2.593; H 3.239 -3.841 -3.532; H 1.451 -2.226 -3.476; H 0.851 -4.669 -1.780; H 0.780 -4.540 -3.544; H -0.387 -3.673 -2.538; H 0.871 -2.592 -0.532; H 2.287 -1.603 -0.868; C -1.077 -0.618 4.722; C -1.245 -0.441 3.216; C -1.733 -1.747 2.594; C 0.018 0.052 2.517; H -0.317 -1.377 4.930; H -0.746 0.313 5.186; H -2.007 -0.930 5.209; H -2.036 0.307 3.066; H -0.949 -2.510 2.644; H -2.611 -2.146 3.108; H -2.019 -1.633 1.541; H 0.845 -0.642 2.766; H 0.323 1.023 2.932; C -1.306 4.193 -0.368; C -1.235 2.678 -0.211; C -2.466 2.169 0.532; C -1.050 1.937 -1.534; H -2.163 4.462 -0.990; H -1.411 4.697 0.597; H -0.407 4.572 -0.856; H -0.362 2.514 0.461; H -2.573 2.645 1.508; H -3.362 2.376 -0.059; H -2.463 1.086 0.706; H -2.033 1.859 -2.015; H -0.429 2.563 -2.196"}}, {"species": "La(iBu)3", "name": "triisobutyllanthanum", "formula": "C12H27La", "spin": "singlet", "starts_relaxed": {"by the learned potential": 48, "by DFT, until clearly higher": 3}, "in_PBE0-D3(BJ)": {"bonds_to_the_centre": [{"ligand": "iBu", "count": 3, "distances_Å": {"La–C": 2.474}, "bond_order": 0.79, "relaxed_force_constant_N_per_m": 119, "ligand's_intrinsic_charge_e": -0.34}], "angles_degrees": {"C–La–C": [119]}, "centre's_charge_e": {"intrinsic": 1.01, "Bader": 1.81}, "dipole_moment_D": 1.11, "highest_filled_level_eV": -5.49, "orbital_gap_eV": 4.67, "zero_point_energy_kJ_per_mol": 935.1, "entropy_at_298_K_J_per_mol_K": 601, "strongest_harmonic_infrared_bands_[cm⁻¹,km/mol]": [[510, 95], [2544, 704], [3030, 191], [3098, 160], [3120, 153]], "atoms_Å": "La 0.000 0.000 0.000; C 0.746 -2.786 -3.012; C 1.153 -1.727 -1.995; C 2.511 -1.124 -2.331; C 1.074 -2.160 -0.550; H 1.456 -3.616 -2.980; H 0.726 -2.389 -4.031; H -0.243 -3.187 -2.782; H 0.410 -0.887 -2.201; H 2.797 -0.346 -1.616; H 3.278 -1.900 -2.282; H 2.528 -0.685 -3.331; H 0.413 -3.022 -0.414; H 2.060 -2.399 -0.144; C 2.212 3.195 -1.504; C 1.051 2.574 -0.738; C -0.108 3.552 -0.592; C 1.419 1.940 0.583; H 1.907 3.547 -2.494; H 3.022 2.475 -1.633; H 2.608 4.044 -0.943; H 0.668 1.785 -1.466; H 0.214 4.416 -0.005; H -0.953 3.102 -0.062; H -0.468 3.907 -1.560; H 2.485 1.694 0.640; H 1.155 2.580 1.428; C -3.056 -1.154 -1.504; C -2.737 0.189 -0.860; C -3.803 1.229 -1.178; C -2.399 0.042 0.604; H -3.164 -1.073 -2.588; H -2.280 -1.897 -1.298; H -3.990 -1.544 -1.092; H -1.835 0.575 -1.441; H -3.546 2.196 -0.741; H -3.934 1.365 -2.256; H -4.759 0.915 -0.753; H -2.869 -0.843 1.042; H -2.687 0.924 1.185"}}], "notes_on_the_results": {"remarks": ["The dimer is bridged by 4 iBu."]}, "run_times": ["search over shapes, conformers and spins, with the learned potential OrbMol-v2, 2 runs (40 to 80 atoms): 807 to 3,278 s each on 4 vCPUs (AMD EPYC).", "PBE0-D3(BJ) relaxations and vibrations, in the DFT code (80 atoms): 280 s on one H200.", "single points in four functionals, with PBE0's charges and bond orders, in the DFT code (80 atoms): 79 s on one H200.", "PBE0-D3(BJ) relaxations and vibrations, in the DFT code (40 atoms): 841 s on 16 vCPUs (AMD EPYC).", "single points in four functionals, with PBE0's charges and bond orders, in the DFT code (40 atoms): 382 s on 16 vCPUs (AMD EPYC).", "PBE0 single points without and with spin–orbit coupling, in the DFT code (80 atoms): 122 s on 32 vCPUs (AMD EPYC).", "PBE0 single points without and with spin–orbit coupling, in the DFT code (40 atoms): 40 s on 16 vCPUs (AMD EPYC)."]}